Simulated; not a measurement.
{"series": "A free film of monoclinic (P2₁/c) ZrO2 with (-111) faces, 6 layers of cations thick, at its crystal's own lattice, with both faces ended alike, doped with 1 × (1 Si for Zr) in the cell", "what_changes": "the ending", "about": "These values are gathered from the members' own records, and the series may have further members that aren't given here. A pair of members is compared in the methods that have both. The methods disagree on it if two put it in opposite orders, each by more than any stated margin, and it's otherwise too close to tell if one is within that margin. Signs are counted likewise. A percentage is null where the mean size is within the margin. Agreement between methods doesn't show that they're right.", "quantities": [{"quantity": "the segregation energy from the middle to the top layer, in eV for each atom of the first-named dopant", "methods_and_checks": ["Single points, in VASP unless another code is named, on r²SCAN+rVV10 structures that the learned potential PET-MAD searched, at 0 K with static nuclei. One-shot HSE06 is HSE06's energy and levels on r²SCAN+rVV10's orbitals, without self-consistency. Each member is in the lowest form that was found to keep its phase and its dopants' depth, and their sites in those needn't be alike. r²SCAN+rVV10's segregation energies, against 4 estimated from annealed surfaces (Y in ZrO2 and Al2O3, Ca in MgO and Mg in Al2O3): 143% off on average (our mark is 50%), and 3 are too large in size; 4 of 4 have the right sign. This missed our marks. Their trends across dopants, and the solution energies, are unchecked. A search with twice the effort, from another seed, found a lower form, by over 0.05 eV a cell, in 3 of 35 of the dopants' depths that keep their phase. The largest gain was 1.05 eV a cell, or 70% of their mean solution energy."], "members": [{"member": "bare", "r²SCAN+rVV10": -1.146, "r²SCAN": -1.111, "PBEsol": -1.111, "LDA": -1.158, "one-shot HSE06": -1.22}, {"member": "2 × (H2O taken up) on each face", "note": "Its record lists doubts.", "r²SCAN+rVV10": -1.335, "r²SCAN": -1.283, "PBEsol": -1.363, "LDA": -1.647, "one-shot HSE06": -1.37}], "agreement": {"margin": 0.03, "all methods": {"on_each_member's_sign": {"agree": 2, "disagree": 0}, "on_each_pair's_order": {"agree": 1, "disagree": 0}}, "r²SCAN against r²SCAN+rVV10": {"on_each_member's_sign": {"agree": 2, "disagree": 0}, "on_each_pair's_order": {"agree": 1, "disagree": 0}, "mean_difference": 0.0435, "mean_absolute_difference_as_percent_of_the_mean_size": 3.5, "mean_absolute_difference_in_changes_between_members_as_percent_of_their_mean_size": 9.0}, "PBEsol against r²SCAN+rVV10": {"on_each_member's_sign": {"agree": 2, "disagree": 0}, "on_each_pair's_order": {"agree": 1, "disagree": 0}, "mean_difference": 0.0035, "mean_absolute_difference_as_percent_of_the_mean_size": 2.5, "mean_absolute_difference_in_changes_between_members_as_percent_of_their_mean_size": 33.3}, "LDA against r²SCAN+rVV10": {"on_each_member's_sign": {"agree": 2, "disagree": 0}, "on_each_pair's_order": {"agree": 1, "disagree": 0}, "mean_difference": -0.162, "mean_absolute_difference_as_percent_of_the_mean_size": 13.1, "mean_absolute_difference_in_changes_between_members_as_percent_of_their_mean_size": 158.7}, "one-shot HSE06 against r²SCAN+rVV10": {"on_each_member's_sign": {"agree": 2, "disagree": 0}, "on_each_pair's_order": {"agree": 1, "disagree": 0}, "mean_difference": -0.0545, "mean_absolute_difference_as_percent_of_the_mean_size": 4.4, "mean_absolute_difference_in_changes_between_members_as_percent_of_their_mean_size": 20.6}}}, {"quantity": "the segregation energy from the middle to the second layer, in eV for each atom of the first-named dopant", "methods_and_checks": ["Single points, in VASP unless another code is named, on r²SCAN+rVV10 structures that the learned potential PET-MAD searched, at 0 K with static nuclei. One-shot HSE06 is HSE06's energy and levels on r²SCAN+rVV10's orbitals, without self-consistency. Each member is in the lowest form that was found to keep its phase and its dopants' depth, and their sites in those needn't be alike. r²SCAN+rVV10's segregation energies, against 4 estimated from annealed surfaces (Y in ZrO2 and Al2O3, Ca in MgO and Mg in Al2O3): 143% off on average (our mark is 50%), and 3 are too large in size; 4 of 4 have the right sign. This missed our marks. Their trends across dopants, and the solution energies, are unchecked. A search with twice the effort, from another seed, found a lower form, by over 0.05 eV a cell, in 3 of 35 of the dopants' depths that keep their phase. The largest gain was 1.05 eV a cell, or 70% of their mean solution energy."], "members": [{"member": "bare", "r²SCAN+rVV10": -0.058, "r²SCAN": -0.044, "PBEsol": -0.114, "LDA": -0.169, "one-shot HSE06": -0.104}, {"member": "2 × (H2O taken up) on each face", "note": "Its record lists doubts.", "r²SCAN+rVV10": -0.498, "r²SCAN": -0.478, "PBEsol": -0.478, "LDA": -0.597, "one-shot HSE06": -0.51}], "agreement": {"margin": 0.03, "all methods": {"on_each_member's_sign": {"agree": 2, "disagree": 0}, "on_each_pair's_order": {"agree": 1, "disagree": 0}}, "r²SCAN against r²SCAN+rVV10": {"on_each_member's_sign": {"agree": 2, "disagree": 0}, "on_each_pair's_order": {"agree": 1, "disagree": 0}, "mean_difference": 0.017, "mean_absolute_difference_as_percent_of_the_mean_size": 6.1, "mean_absolute_difference_in_changes_between_members_as_percent_of_their_mean_size": 1.4}, "PBEsol against r²SCAN+rVV10": {"on_each_member's_sign": {"agree": 2, "disagree": 0}, "on_each_pair's_order": {"agree": 1, "disagree": 0}, "mean_difference": -0.018, "mean_absolute_difference_as_percent_of_the_mean_size": 13.7, "mean_absolute_difference_in_changes_between_members_as_percent_of_their_mean_size": 17.3}, "LDA against r²SCAN+rVV10": {"on_each_member's_sign": {"agree": 2, "disagree": 0}, "on_each_pair's_order": {"agree": 1, "disagree": 0}, "mean_difference": -0.105, "mean_absolute_difference_as_percent_of_the_mean_size": 37.8, "mean_absolute_difference_in_changes_between_members_as_percent_of_their_mean_size": 2.7}, "one-shot HSE06 against r²SCAN+rVV10": {"on_each_member's_sign": {"agree": 2, "disagree": 0}, "on_each_pair's_order": {"agree": 1, "disagree": 0}, "mean_difference": -0.029, "mean_absolute_difference_as_percent_of_the_mean_size": 10.4, "mean_absolute_difference_in_changes_between_members_as_percent_of_their_mean_size": 7.7}}}, {"quantity": "the segregation energy from the second to the top layer, in eV for each atom of the first-named dopant", "methods_and_checks": ["Single points, in VASP unless another code is named, on r²SCAN+rVV10 structures that the learned potential PET-MAD searched, at 0 K with static nuclei. One-shot HSE06 is HSE06's energy and levels on r²SCAN+rVV10's orbitals, without self-consistency. Each member is in the lowest form that was found to keep its phase and its dopants' depth, and their sites in those needn't be alike. r²SCAN+rVV10's segregation energies, against 4 estimated from annealed surfaces (Y in ZrO2 and Al2O3, Ca in MgO and Mg in Al2O3): 143% off on average (our mark is 50%), and 3 are too large in size; 4 of 4 have the right sign. This missed our marks. Their trends across dopants, and the solution energies, are unchecked. A search with twice the effort, from another seed, found a lower form, by over 0.05 eV a cell, in 3 of 35 of the dopants' depths that keep their phase. The largest gain was 1.05 eV a cell, or 70% of their mean solution energy."], "members": [{"member": "bare", "r²SCAN+rVV10": -1.088, "r²SCAN": -1.067, "PBEsol": -0.997, "LDA": -0.989, "one-shot HSE06": -1.116}, {"member": "2 × (H2O taken up) on each face", "note": "Its record lists doubts.", "r²SCAN+rVV10": -0.837, "r²SCAN": -0.805, "PBEsol": -0.886, "LDA": -1.051, "one-shot HSE06": -0.861}], "agreement": {"margin": 0.03, "all methods": {"on_each_member's_sign": {"agree": 2, "disagree": 0}, "on_each_pair's_order": {"agree": 0, "disagree": 1}}, "r²SCAN against r²SCAN+rVV10": {"on_each_member's_sign": {"agree": 2, "disagree": 0}, "on_each_pair's_order": {"agree": 1, "disagree": 0}, "mean_difference": 0.0265, "mean_absolute_difference_as_percent_of_the_mean_size": 2.8, "mean_absolute_difference_in_changes_between_members_as_percent_of_their_mean_size": 4.4}, "PBEsol against r²SCAN+rVV10": {"on_each_member's_sign": {"agree": 2, "disagree": 0}, "on_each_pair's_order": {"agree": 1, "disagree": 0}, "mean_difference": 0.021, "mean_absolute_difference_as_percent_of_the_mean_size": 7.3, "mean_absolute_difference_in_changes_between_members_as_percent_of_their_mean_size": 55.8}, "LDA against r²SCAN+rVV10": {"on_each_member's_sign": {"agree": 2, "disagree": 0}, "on_each_pair's_order": {"agree": 0, "disagree": 1}, "mean_difference": -0.0575, "mean_absolute_difference_as_percent_of_the_mean_size": 16.3, "mean_absolute_difference_in_changes_between_members_as_percent_of_their_mean_size": 124.7}, "one-shot HSE06 against r²SCAN+rVV10": {"on_each_member's_sign": {"agree": 2, "disagree": 0}, "on_each_pair's_order": {"agree": 1, "disagree": 0}, "mean_difference": -0.026, "mean_absolute_difference_as_percent_of_the_mean_size": 2.7, "mean_absolute_difference_in_changes_between_members_as_percent_of_their_mean_size": 1.6}}}, {"quantity": "the solution energy in the middle, against the dopants' and the host's own compounds, in eV for each atom of the first-named dopant", "methods_and_checks": ["Single points, in VASP unless another code is named, on r²SCAN+rVV10 structures that the learned potential PET-MAD searched, at 0 K with static nuclei. One-shot HSE06 is HSE06's energy and levels on r²SCAN+rVV10's orbitals, without self-consistency. Each member is in the lowest form that was found to keep its phase and its dopants' depth, and their sites in those needn't be alike. r²SCAN+rVV10's segregation energies, against 4 estimated from annealed surfaces (Y in ZrO2 and Al2O3, Ca in MgO and Mg in Al2O3): 143% off on average (our mark is 50%), and 3 are too large in size; 4 of 4 have the right sign. This missed our marks. Their trends across dopants, and the solution energies, are unchecked. A search with twice the effort, from another seed, found a lower form, by over 0.05 eV a cell, in 3 of 35 of the dopants' depths that keep their phase. The largest gain was 1.05 eV a cell, or 70% of their mean solution energy."], "members": [{"member": "bare", "r²SCAN+rVV10": 2.078, "r²SCAN": 2.124, "PBEsol": 1.995, "LDA": 1.968, "one-shot HSE06": 2.2}, {"member": "2 × (H2O taken up) on each face", "note": "Its record lists doubts.", "r²SCAN+rVV10": 2.063, "r²SCAN": 2.12, "PBEsol": 1.975, "LDA": 1.932, "one-shot HSE06": 2.218}], "agreement": {"margin": 0.03, "all methods": {"on_each_member's_sign": {"agree": 2, "disagree": 0}, "on_each_pair's_order": {"agree": 0, "disagree": 0, "too_close_to_tell": 1}}, "r²SCAN against r²SCAN+rVV10": {"on_each_member's_sign": {"agree": 2, "disagree": 0}, "on_each_pair's_order": {"agree": 0, "disagree": 0, "too_close_to_tell": 1}, "mean_difference": 0.0515, "mean_absolute_difference_as_percent_of_the_mean_size": 2.5, "mean_absolute_difference_in_changes_between_members_as_percent_of_their_mean_size": null}, "PBEsol against r²SCAN+rVV10": {"on_each_member's_sign": {"agree": 2, "disagree": 0}, "on_each_pair's_order": {"agree": 0, "disagree": 0, "too_close_to_tell": 1}, "mean_difference": -0.0855, "mean_absolute_difference_as_percent_of_the_mean_size": 4.1, "mean_absolute_difference_in_changes_between_members_as_percent_of_their_mean_size": null}, "LDA against r²SCAN+rVV10": {"on_each_member's_sign": {"agree": 2, "disagree": 0}, "on_each_pair's_order": {"agree": 0, "disagree": 0, "too_close_to_tell": 1}, "mean_difference": -0.121, "mean_absolute_difference_as_percent_of_the_mean_size": 5.8, "mean_absolute_difference_in_changes_between_members_as_percent_of_their_mean_size": null}, "one-shot HSE06 against r²SCAN+rVV10": {"on_each_member's_sign": {"agree": 2, "disagree": 0}, "on_each_pair's_order": {"agree": 0, "disagree": 0, "too_close_to_tell": 1}, "mean_difference": 0.139, "mean_absolute_difference_as_percent_of_the_mean_size": 6.7, "mean_absolute_difference_in_changes_between_members_as_percent_of_their_mean_size": null}}}, {"quantity": "the solution energy in the top layer, against the dopants' and the host's own compounds, in eV for each atom of the first-named dopant", "methods_and_checks": ["Single points, in VASP unless another code is named, on r²SCAN+rVV10 structures that the learned potential PET-MAD searched, at 0 K with static nuclei. One-shot HSE06 is HSE06's energy and levels on r²SCAN+rVV10's orbitals, without self-consistency. Each member is in the lowest form that was found to keep its phase and its dopants' depth, and their sites in those needn't be alike. r²SCAN+rVV10's segregation energies, against 4 estimated from annealed surfaces (Y in ZrO2 and Al2O3, Ca in MgO and Mg in Al2O3): 143% off on average (our mark is 50%), and 3 are too large in size; 4 of 4 have the right sign. This missed our marks. Their trends across dopants, and the solution energies, are unchecked. A search with twice the effort, from another seed, found a lower form, by over 0.05 eV a cell, in 3 of 35 of the dopants' depths that keep their phase. The largest gain was 1.05 eV a cell, or 70% of their mean solution energy."], "members": [{"member": "bare", "r²SCAN+rVV10": 0.932, "r²SCAN": 1.013, "PBEsol": 0.883, "LDA": 0.81, "one-shot HSE06": 0.98}, {"member": "2 × (H2O taken up) on each face", "note": "Its record lists doubts.", "r²SCAN+rVV10": 0.728, "r²SCAN": 0.837, "PBEsol": 0.611, "LDA": 0.284, "one-shot HSE06": 0.848}], "agreement": {"margin": 0.03, "all methods": {"on_each_member's_sign": {"agree": 2, "disagree": 0}, "on_each_pair's_order": {"agree": 1, "disagree": 0}}, "r²SCAN against r²SCAN+rVV10": {"on_each_member's_sign": {"agree": 2, "disagree": 0}, "on_each_pair's_order": {"agree": 1, "disagree": 0}, "mean_difference": 0.095, "mean_absolute_difference_as_percent_of_the_mean_size": 11.4, "mean_absolute_difference_in_changes_between_members_as_percent_of_their_mean_size": 13.7}, "PBEsol against r²SCAN+rVV10": {"on_each_member's_sign": {"agree": 2, "disagree": 0}, "on_each_pair's_order": {"agree": 1, "disagree": 0}, "mean_difference": -0.083, "mean_absolute_difference_as_percent_of_the_mean_size": 10.0, "mean_absolute_difference_in_changes_between_members_as_percent_of_their_mean_size": 33.3}, "LDA against r²SCAN+rVV10": {"on_each_member's_sign": {"agree": 2, "disagree": 0}, "on_each_pair's_order": {"agree": 1, "disagree": 0}, "mean_difference": -0.283, "mean_absolute_difference_as_percent_of_the_mean_size": 34.1, "mean_absolute_difference_in_changes_between_members_as_percent_of_their_mean_size": 157.8}, "one-shot HSE06 against r²SCAN+rVV10": {"on_each_member's_sign": {"agree": 2, "disagree": 0}, "on_each_pair's_order": {"agree": 1, "disagree": 0}, "mean_difference": 0.084, "mean_absolute_difference_as_percent_of_the_mean_size": 10.1, "mean_absolute_difference_in_changes_between_members_as_percent_of_their_mean_size": 35.3}}}, {"quantity": "the change in the top's vacuum level over the bottom's, with the dopants in the top layer, in eV", "methods_and_checks": [{"for": ["bare"], "about": "Single points, in VASP unless another code is named, on r²SCAN+rVV10 structures that the learned potential PET-MAD searched, at 0 K with static nuclei. One-shot HSE06 is HSE06's energy and levels on r²SCAN+rVV10's orbitals, without self-consistency. Each member is in the lowest form that was found to keep its phase and its dopants' depth, and their sites in those needn't be alike. It hasn't been checked against measurements. A search with twice the effort, from another seed, found a lower form, by over 0.05 eV a cell, in 3 of 35 of the dopants' depths that keep their phase. The largest gain was 1.05 eV a cell, or 70% of their mean solution energy. A doped film often has several nearly tied forms, and which is lowest can change the vacuum's step by 1 eV, or as much as its whole size."}, {"for": ["2 × (H2O taken up) on each face"], "about": "Single points, in VASP unless another code is named, on r²SCAN+rVV10 structures that the learned potential PET-MAD searched, at 0 K with static nuclei. One-shot HSE06 is HSE06's energy and levels on r²SCAN+rVV10's orbitals, without self-consistency. Each member is in the lowest form that was found to keep its phase and its dopants' depth, and their sites in those needn't be alike. It hasn't been checked against measurements. A search with twice the effort, from another seed, found a lower form, by over 0.05 eV a cell, in 3 of 35 of the dopants' depths that keep their phase. The largest gain was 1.05 eV a cell, or 70% of their mean solution energy. With hydrogen on the faces, the levels depend on which of several nearly tied arrangements is lowest. In 33 of our first 94 watered films with several forms, those within 0.1 eV of each other differed by over 0.5 eV in the vacuum's step, and by up to 1.9 eV, or 30% of an ionisation energy. A doped film often has several nearly tied forms, and which is lowest can change the vacuum's step by 1 eV, or as much as its whole size."}], "members": [{"member": "bare", "r²SCAN+rVV10": 0.7, "r²SCAN": 0.7, "PBEsol": 0.65, "LDA": 0.65}, {"member": "2 × (H2O taken up) on each face", "note": "Its record lists doubts.", "r²SCAN+rVV10": 0.76, "r²SCAN": 0.76, "PBEsol": 0.69, "LDA": 0.69}], "agreement": {"margin": 0.05, "all methods": {"on_each_member's_sign": {"agree": 2, "disagree": 0}, "on_each_pair's_order": {"agree": 0, "disagree": 0, "too_close_to_tell": 1}}, "r²SCAN against r²SCAN+rVV10": {"on_each_member's_sign": {"agree": 2, "disagree": 0}, "on_each_pair's_order": {"agree": 1, "disagree": 0}, "mean_difference": 0.0, "mean_absolute_difference_as_percent_of_the_mean_size": 0.0, "mean_absolute_difference_in_changes_between_members_as_percent_of_their_mean_size": 0.0}, "PBEsol against r²SCAN+rVV10": {"on_each_member's_sign": {"agree": 2, "disagree": 0}, "on_each_pair's_order": {"agree": 0, "disagree": 0, "too_close_to_tell": 1}, "mean_difference": -0.06, "mean_absolute_difference_as_percent_of_the_mean_size": 8.2, "mean_absolute_difference_in_changes_between_members_as_percent_of_their_mean_size": 33.3}, "LDA against r²SCAN+rVV10": {"on_each_member's_sign": {"agree": 2, "disagree": 0}, "on_each_pair's_order": {"agree": 0, "disagree": 0, "too_close_to_tell": 1}, "mean_difference": -0.06, "mean_absolute_difference_as_percent_of_the_mean_size": 8.2, "mean_absolute_difference_in_changes_between_members_as_percent_of_their_mean_size": 33.3}}}]}